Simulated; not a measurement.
{"formula": "Mg2NbIr3", "space_group": "Cmmm", "property": "Bader charges", "method": {"name": "r²SCAN, with Bader's analysis of the density", "program": "our DFT code", "known_error": "In our tests on over 100 crystals, our DFT code's and VASP's mean charges of an element differed by 0.01 e in the median, and by about 0.3 e at most, in perchlorates, where our DFT code's match a calculation with all the electrons."}, "notes": ["Sites are numbered by element in the order of the structure's list, and are given only where an element's atoms differ by 0.05 e or more.", "A Bader charge is not an oxidation state: in a salt it's usually smaller, and in an alloy it also counts how the atoms share the space.", "Our own script averages the atoms' charges, and gives any maximum of the density on a bond between two like atoms of a non-metal or metalloid to those atoms.", "Electrons between the atoms, as in an electride, count as an atom's unless the density has a maximum there.", "The values leave out spin–orbit coupling."], "structure": {"cell": {"a": 4.438, "b": 13.311, "c": 6.204}, "sites": [["Mg", "2a", 0, 0, 0], ["Mg", "2d", 0, 0, 0.5], ["Mg", "4i", 0, 0.3329, 0], ["Nb", "4j", 0, 0.3395, 0.5], ["Ir", "4l", 0, 0.5, 0.2504], ["Ir", "8n", 0, 0.1695, 0.2575]], "relaxed_in": "r²SCAN", "starting_structure": "a calculated one from the Alexandria database"}, "values": {"mean_charges_e": {"Mg": 1.62, "Nb": 1.6, "Ir": -1.61}, "charges_of_unlike_sites_e": {"Ir1": -1.7, "Ir2": -1.57}, "mean_basin_volumes_Å3": {"Mg": 4.9, "Nb": 11.6, "Ir": 23.4}}, "ground_state": {"method": "r²SCAN", "program": "our DFT code", "energy_above_hull_meV_per_atom": 0, "magnetic_order": "none"}, "run_times": {"this_property": ["Our DFT code, r²SCAN single point with Bader charges (12 atoms, 480 k-points): 43 s on 4 vCPUs (AMD EPYC)."]}}